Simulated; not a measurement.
{"formula": "Ni2CoGa", "space_group": "C2/m", "property": "plasma frequency and Fermi velocity", "method": {"name": "r²SCAN", "program": "The DFT code and BoltzTraP2 26.3.1", "known_error": "In our tests on 28 metals, its plasma frequencies missed the measured ones by 13% in the median and were mostly too high, most of all in the magnets Fe and FeSn, at 1.7 and 2.6 times the measured."}, "notes": ["BoltzTraP2 interpolated the bands from 1769 irreducible k-points. The sums over the Fermi surface are at 300 K, without spin–orbit coupling. The plasma frequency is Drude's, unscreened. All electrons are taken to have one mean free path λ, which isn't calculated. Correlations that make electrons heavier are left out.", "These are the figures of the magnetic order that is given, and can change much with that order.", "The remaining notes are on the crystal's structure and ground state.", "r²SCAN puts the magnetic metals Cr, Fe and Co too low in energy beside many of their compounds, so one that has been made can seem unstable, most of all where that element is among its competing phases.", "r²SCAN can give a metal moments that are too large, or that the real one lacks, and can choose the wrong order."], "caution": "The crystal's structure or ground state is in some doubt; see the notes after the results.", "values": {"plasma_frequency_eV": 5.02, "rms_fermi_velocity_1e5_m_per_s": 4.21, "resistivity_times_mean_free_path_1e-16_ohm_m2": 10.8, "lowest_plasma_frequency_eV": 4.59, "highest_plasma_frequency_eV": 5.75, "resistivity_times_mean_free_path_along_best_axis_1e-16_ohm_m2": 8.92, "resistivity_times_mean_free_path_along_worst_axis_1e-16_ohm_m2": 12.7, "spin_polarisation_of_current_percent": 72}, "structure": {"cell": {"a": 8.045, "b": 3.521, "c": 7.113, "beta": 116.84}, "sites": [["Ni", "2a", 0, 0, 0], ["Ni", "2c", 0, 0, 0.5], ["Ni", "4i", 0.2515, 0, 0.369], ["Co", "4i", 0.2495, 0, 0.8828], ["Ga", "4i", 0.4904, 0, 0.7404]], "relaxed_in": "r²SCAN", "starting_structure": "a calculated one from the Alexandria database"}, "ground_state": {"method": "r²SCAN", "program": "dft", "energy_above_hull_meV_per_atom": 83, "magnetic_order": "ferromagnetic"}, "notes_on_the_results": {"notes": ["The plasma frequency is 5.75 eV at 9° from the normal to the bc plane, 4.64 along b and 4.59 at 9° from c, with a root mean square of 5.02.", "The resistivity times λ is 8.92 × 10⁻¹⁶ Ω m² at 10° from a, 11.5 along b and 12.7 at 10° from the normal to the ab plane, with a harmonic mean of 10.8.", "The mean plasma frequency is 4.65 eV for the majority spin and 1.89 eV for the minority spin, which add in squares. In these sums the two spins have 0.16 and 0.45 states per eV and atom, with root-mean-square velocities of 7.55 and 1.85 × 10⁵ m/s. With one relaxation time, the current's spin polarisation is 72%, in favour of the majority spin.", "The remaining notes are on the crystal's structure and ground state.", "Another structure of this formula, one built by analogy with a form of Ni₂MnGa, in space group I4/mmm, lies 17 meV per atom below the crystal."]}, "run_times": {"this_property": ["r²SCAN single point with band energies, 8 runs (8 atoms, 1,080 k-points, spin-polarised): from 30 s (bands at 590 k-points) to 41 s (bands at 320 k-points) on 16 vCPUs (AMD EPYC), summing to 4.6 min.", "BoltzTraP2, band interpolation and Boltzmann transport, 3 runs (8 atoms): from 33 s (14 bands, 700 irreducible k-points) to 49 s (14 bands, 1,769 irreducible k-points) on 4 vCPUs (AMD EPYC), summing to 1.9 min.", "Together these used 81 vCPU-minutes."]}}